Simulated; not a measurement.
{"formula": "TiNi", "space_group": "P31m", "property": "magnetic moments under pressure", "method": {"name": "r²SCAN, from cells of slightly less and more volume with the shape and atoms relaxed, at 0 K", "program": "dft", "known_error": "In our tests of r²SCAN on three strongly magnetic metals, the net moment's fall with pressure was within 12% of the measured one in two of them, but three times too small in YFe₂, and in 29 crystals whose d ln m/d ln V was 1 or more, another meta-GGA found no magnetic order in half, and typically differed by a factor of two in the rest."}, "notes": ["The remaining notes are on the crystal's structure and ground state.", "r²SCAN can give a metal moments that are too large, or that the real one lacks, and can choose the wrong order."], "caution": "The crystal's structure or ground state is in some doubt; see the notes after the results.", "values": {"log_moment_slope_with_log_volume": 0.78, "hydrostatic_bulk_modulus_GPa": 162}, "measured": ["Measured on TiNi (B2, Pm-3m): bulk modulus 140 GPa.", "Measured on NiTi (phase not stated): bulk modulus 140 GPa."], "structure": {"cell": {"a": 7.216, "c": 5.318}, "sites": [["Ti", "1a", 0, 0, 0], ["Ti", "2b", "1/3", "2/3", 0.1133], ["Ti", "3c", 0.3226, 0, 0.7122], ["Ti", "3c", 0.6611, 0, 0.4187], ["Ni", "1a", 0, 0, 0.4565], ["Ni", "2b", "1/3", "2/3", 0.6556], ["Ni", "3c", 0.3094, 0, 0.1899], ["Ni", "3c", 0.64, 0, 0.9282]], "relaxed_in": "r²SCAN", "starting_structure": "a calculated one from the Materials Project"}, "ground_state": {"method": "r²SCAN", "program": "dft", "energy_above_hull_meV_per_atom": 28, "magnetic_order": "ferromagnetic"}, "notes_on_the_results": {"notes": ["With 2% less and more volume (steps of 0.02 in ln V), and the shape and atoms relaxed, in the same magnetic order, the pressure changes by +3.38 and −3.10 GPa, which is a bulk modulus of 162 GPa. Each 1% of volume changes a by 0.28% and c by 0.43%.", "The integral of the spin density's size, which is 0.24 μB per atom, changes by −1.26% when squeezed and by +1.88% when stretched, so d ln m/d ln V is 0.78. The net moment changes by +0.004 and −0.003 μB per formula unit.", "The remaining notes are on the crystal's structure and ground state.", "The crystal lies 28 meV per atom above another structure of this formula, one from the Materials Project in space group P2_1/m."]}, "run_times": {"this_property": ["r²SCAN relaxation in a fixed cell, 5 runs (18 atoms, 490 k-points, spin-polarised): from 88 s (2 steps) to 2.9 min (4 steps) on 16 vCPUs (AMD EPYC), summing to 10 min."]}}